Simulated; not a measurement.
{"film": "amorphous In–Ga–Zn oxide (In:Ga:Zn = 1:2:1)", "defect": "a proton", "series": "Protons in whole cells of amorphous In–Ga–Zn oxides, from film to film", "method": "Plane-wave PAW DFT in our DFT code, at the one k-point (¼, ¼, ¼) and at the film's own fixed lattice. r²SCAN found the structures, with the middle of a smooth cutoff at 330 eV in the searches and then at 540 eV. HSE06, DD-PBE0 and HISS are single points at those structures, at 510 eV. DD-PBE0 has 1/ε∞ = 0.287 of exact exchange, by the film's calculated ε∞, and HISS is a double range-separated hybrid. An even number of electrons was relaxed without spin, and then tested for a lower magnetic state in r²SCAN, but not in the hybrids. \"HSE06, relaxed\" has each structure converged again in HSE06. The search alone was at the k-point (½, ½, ½). A site is named by the metals about its O in the perfect film. The proton was relaxed from three starts on every O, and from more on the lower ones, with no anneal of the film. The hydride was relaxed in holes throughout the cell, and again about the lowest. A minimum or a hop wasn't kept if its atoms that move over 0.5 Å are 20 or more, and form a chain across the cell, and so join their own images. A glass can relax for good when it's disturbed. So at low or limiting minima the defect was undone and the film relaxed, and any gain of over 0.05 eV was added back there, and at each minimum that is nearer to that film than to the first. That test can miss a gain, so a low site may still owe some of its depth to one. It can also find a gain that a form hadn't taken, which puts that form too high. H⁻ was also searched at a few single sites of the same cell, at (¼, ¼, ¼) and with its hops. The lowest of those forms count too where, after tests for a chain and for a gain, they lie clearly under the others in r²SCAN or in a hybrid's single point. At −1, H was also searched throughout the cell as a hydroxyl beside two electrons that metals trap, mostly by drawing two metals together as the O between them made way. That search was at (¼, ¼, ¼), and passed over any form whose undoing left the glass itself lower. Each such form has its own correction for images. It had no hops, so how fast it arises is unknown. The table's energies are r²SCAN single points at 540 eV on the search's structures. An O's lowest minimum may also be one that the search for hops came upon, and the low sites were searched hardest. The cell's lowest were relaxed again at 540 eV. A linear fit of ours, of the hybrids' energies to interatomic distances, then picked any further minima of charge +1 that a hybrid might put under the lowest, and up to three of those were converged too. One was passed over if it lay in another relaxed film, or if its own or a neighbour's undoing showed a gain in r²SCAN, or by that fit one of over half its depth in a hybrid. No value is the fit's. A formation energy has the Fermi level at the same method's conduction edge, with the atoms at rest, counts O from ½O₂ and H from ½H₂, and has Kumagai and Oba's correction for a charge's images, as the mean over the cell's converged structures at that charge. The level is the Fermi level at which the lowest forms that were found at the two charges tie, wherever they lie in the cell. It's counted from that edge, so one in the gap is negative. Lengths, charges and harmonic wavenumbers are r²SCAN's. In, Ga and Zn count as bonded to O within 2.65, 2.35 and 2.5 Å, and to H within 2.45, 2.2 and 2.25. A bond to O is broken or made if it passes that by 0.15 Å on both sides.", "film's_making": "The film is modelled by 8 cubic, periodic and stoichiometric cells of 171 atoms, with no surface and no hydrogen of their own. A learned potential cooled each from a melt, at 10 K/ps from 1,900 to 700 K, at no pressure. r²SCAN relaxed the cells to zero pressure, though a cube keeps a shear stress of about 1 GPa, and aged them: it put a vacancy (neutral, and +2) or a proton at each O, or a hydride beside each metal atom, relaxed, undid that and relaxed again, and kept any form that was over 0.04 eV lower with no O–O or metal–metal bond. A wider search can still find lower ones. A sputtered or ALD film isn't made so, and its structure may differ.", "known_errors": "In six cells of different compositions, r²SCAN's search for the proton went on with more starts at every O and about 70% more hops, which lowered the lowest site in one, by 0.06 eV. An anneal by a learned potential, of 32 ps at up to 900 K, then led to a deeper site in two, by 0.12 and 0.18 eV (9 and 15% of the long-range barrier), or in all six, by up to 0.5, if changes that span the cell count. None of those cells was of lowered density. Some of a site's depth in a hybrid may be a gain of the film's that r²SCAN lacks. The remaining tests were of defects at single sites in such films. Forms in five compositions were relaxed again in cells eight times as large, in r²SCAN at the lower cutoff and with no new search. Some bare vacancies then gave their electrons to the band, and fell by 0.4 to 1.5 eV (30% of r²SCAN's gap or more), so the small cell can hold forms that a film wouldn't. They were all three neutral ones whose filled level lay within 0.3 eV of the conduction edge, three of 13 from there to 0.7, and seven of nine at +1 within 0.6, but none of 13 deeper forms. With electrons kept at the defect, 39 levels moved by 0.05 eV (root mean square; 4% of that gap), and 81 formation energies by 0.06, but 20 others, in which more than five atoms move over 0.5 Å, by 0.18 (15%). At the same structures, 16 r²SCAN levels differed in VASP by 0.04 eV, and 40 formation energies by 0.07 (root mean squares; 3 and 5% of the gap). From each method's conduction edge, 29 levels lay on average 0.57 eV higher in r²SCAN than in the RPA with G₀W₀'s edge, and 0.40 higher in HSE06 (19 and 14% of G₀W₀'s gap). DD-PBE0's and HISS's differed from the RPA's by 2 and 5% of it (root mean squares), though their gaps are 17% wider. Those tests were made before the hydroxyl was searched at −1. With about twice the starts its energy stayed within 0.05 eV at 17 of 24 sites, fell at six, by up to 0.3 eV (about 25% of r²SCAN's gap), and rose at one, by 0.4. A site then also starts from the whole cell's other minima, which lowered about one in eight, by a median of 0.3 eV and up to 1.2. Others may be missed by as much. In cells eight times as large, 20 forms with two electrons trapped beside one H were relaxed again too. Five of the nine whose filled level lay over r²SCAN's conduction edge or within 0.3 eV of it gave them to the band, but none of 11 deeper ones. With their electrons kept, their levels moved by 0.05 eV (root mean square; 3% of r²SCAN's gap). With the hydroxyl, 13 r²SCAN levels differed in VASP by 0.02 eV (2% of the gap), and 11 lay on average 0.57 eV over the RPA's, HSE06's 0.36 over, DD-PBE0's 0.04 under and HISS's 0.06 over (19, 12, 1 and 2% of G₀W₀'s gap). The correction for images puts its whole charge at the H, which by a model of two point charges lowers its level by about 0.02 eV.", "lab_check": "We found no measured thermodynamic level or formation energy of this defect in an amorphous film, so those and their trends with composition are unchecked. r²SCAN and HSE06 make H a shallow donor in crystalline ZnO, In₂O₃ and β-Ga₂O₃, as H or muonium is observed to be, while DD-PBE0 and HISS put its (+1/−1) level 0.3 eV under β-Ga₂O₃'s conduction edge. In dense amorphous InGaZnO₄ each method makes the lowest H⁺ stabler than the lowest H⁻ up to the conduction edge, in all eight cells, and in HSE06 no neutral atom was stable at any of 58 sites, as measured carriers and muons imply. A hydroxyl beside two trapped electrons, which was searched after that check, is stabler than the cell's lowest H⁺ at the edge in one of them in DD-PBE0 and HISS, and in none in r²SCAN or HSE06. With no bar set, H⁻'s filled level there (at the 50 or so sites where it stood out from the valence band) was on average 27% shallower in HSE06 than a measured state that grows with H but may be OH's, and 3 to 6% deeper in HISS and DD-PBE0. Five of hydrogen's harmonic wavenumbers in crystalline ZnO and In₂O₃ were 5.3% from measured ones in r²SCAN (root mean square, with the stretches' anharmonicity taken out), which just misses our bar of 5%. HSE06's gap of amorphous InGaZnO₄ is 21% under measured ones, and DD-PBE0's and HISS's are 8 to 9% over.", "cell": {"name": "cell 4", "atoms": "In18 Ga36 Zn18 O99", "side_Å": 12.97, "film's_density_g/cm³": 5.66, "defects_per_cm³": "5e+20"}, "table_in_r²SCAN": {"columns": "the O and its metals; and at its lowest minimum, H's distances to that O and to the next in Å, the furthest move of an atom of the film in Å, and the energy. Energies are in eV, over the table's lowest.", "rows": ["72 GaZn2 0.994 1.78 0.4 0.73", "73 In2GaZn 0.991 1.87 0.5 1.00", "74 InGa2Zn 1.006 1.65 0.9 1.05", "75 Ga2Zn 1.008 1.77 0.6 1.54", "76 GaZn2 0.978 1.85 0.5 0.89", "77 In2Zn2 0.972 2.12 0.8 1.33", "78 Zn4 0.988 1.82 1.6 1.13", "79 InGaZn2 0.968 2.44 0.9 1.66", "80 InGa2 0.988 1.65 0.3 1.08", "81 In3Ga 1.011 1.64 0.5 1.94", "82 GaZn2 0.984 2.00 0.3 1.25", "83 InGa2 0.983 1.82 0.8 0.80", "84 Ga3 0.978 2.11 0.7 1.57", "85 In3Ga 1.020 1.58 0.5 2.11", "86 In2Ga 0.983 2.05 0.2 1.29", "87 Ga3 0.980 1.99 0.6 1.67", "88 Ga2Zn 0.991 1.82 0.8 1.50", "89 In2Zn 0.988 1.74 1.5 1.25", "90 GaZn3 0.967 2.58 0.8 0.49", "91 In2Ga 0.987 1.81 0.4 0.60", "92 Ga3Zn 0.971 2.25 2.1 0.69", "93 InGaZn2 1.004 1.56 0.5 0.70", "94 Ga3 0.990 1.74 1.0 0.89", "95 In2Zn2 0.986 1.70 0.5 1.43", "96 InGa2 0.973 2.38 1.4 1.35", "97 In2GaZn 0.972 2.20 1.2 1.91", "98 Ga3 1.008 1.61 0.9 1.51", "99 Ga2 1.001 1.69 0.4 0.78", "101 InGa2 0.980 2.16 0.2 1.44", "102 Ga2Zn 0.984 1.92 0.5 1.51", "103 InGaZn 0.974 2.29 0.3 1.27", "104 InGaZn2 0.981 2.22 1.5 0.99", "105 InGa2 0.998 1.93 0.3 1.57", "106 InGa2 0.971 2.02 0.7 0.78", "107 In3Ga 0.968 2.25 0.7 0.57", "109 Ga2Zn 1.042 1.57 0.4 1.62", "110 In3Ga 1.002 1.65 0.6 2.07", "111 In2Ga2 1.030 1.54 0.4 1.27", "112 InGa2 0.986 1.80 0.4 1.07", "113 Ga2Zn 1.001 1.72 0.4 1.56", "114 Ga2Zn2 1.014 1.55 0.6 1.90", "115 GaZn2 0.967 2.26 1.4 1.09", "116 In2Ga 0.974 2.29 0.2 1.14", "117 Ga2Zn 0.980 2.34 0.4 1.41", "118 InGa2Zn 0.975 1.90 0.5 1.11", "119 InGa2Zn 0.973 2.04 1.4 0.97", "120 In4 0.973 2.34 0.6 1.61", "121 In2GaZn 0.976 1.96 0.8 1.63", "122 Ga2Zn 0.982 2.20 0.6 1.45", "123 In3Zn 0.977 2.31 0.6 1.76", "124 InGaZn 1.026 1.58 0.5 1.15", "125 Ga2Zn 0.976 2.03 0.4 1.56", "126 InGa2 1.032 1.42 0.8 0.44", "127 InGaZn 0.976 2.42 1.4 0.88", "128 Ga2Zn 0.974 2.13 0.3 1.31", "129 InGa2 0.985 2.17 0.3 1.61", "130 In2GaZn 0.984 1.82 0.5 2.17", "131 Ga2Zn 1.020 1.61 0.5 1.11", "132 Ga2Zn 0.988 1.87 1.1 1.37", "133 In2Zn 0.972 2.61 0.5 1.25", "134 Ga2Zn 0.969 2.18 0.5 1.11", "135 InGa2 0.974 2.29 0.9 1.46", "136 InGa2 1.013 1.62 0.8 1.22", "137 Ga2Zn 0.977 2.21 0.5 1.49", "138 Ga2Zn 0.976 2.08 0.3 0.60", "139 Ga3 1.010 1.65 0.6 1.05", "140 InGa2 1.010 1.64 0.6 0.82", "141 InGa2Zn 0.972 2.13 1.0 1.14", "142 Ga2Zn 0.971 2.32 0.8 1.66", "143 InGa2 0.977 1.76 1.3 0.00", "144 In2GaZn 1.002 1.61 1.1 1.33", "145 InZn2 1.001 1.58 0.7 0.66", "146 In3Ga 0.981 1.70 0.3 1.68", "147 In2GaZn 0.968 2.87 0.6 1.35", "148 Ga2Zn2 1.020 1.57 0.6 1.08", "149 In2Ga2 1.027 1.56 0.8 1.75", "150 InGa2 0.976 2.52 1.2 1.15", "151 Ga3 1.002 1.91 0.7 1.96", "152 In2Zn 0.978 1.98 0.2 0.76", "153 Ga2Zn 0.974 2.22 0.4 1.28", "154 Ga2Zn 0.999 1.67 0.3 0.80", "155 InGa2 0.977 1.97 0.6 1.31", "156 In3Ga 0.973 2.50 0.5 1.36", "157 InGaZn 0.993 1.96 0.4 1.52", "158 InGaZn 0.977 2.11 0.2 1.01", "159 InGaZn 1.021 1.60 0.2 0.96", "160 Ga3 1.016 1.71 0.4 1.35", "161 In2GaZn 1.026 1.58 0.6 0.86", "162 In2Ga 0.980 1.97 0.7 1.08", "163 In2GaZn 0.966 2.44 1.1 0.78", "164 In2Ga 0.980 2.36 1.6 0.94", "166 InGa2 0.980 2.21 0.3 1.69", "167 InGa2 1.010 1.60 0.7 0.99", "168 Ga2Zn 0.975 2.50 0.2 1.16", "169 Ga3 0.971 2.42 0.8 1.22", "170 In2Ga 0.992 1.77 0.3 1.50"], "mean_eV": 1.24, "standard_deviation_eV": 0.4, "mean_by_metals_eV": {"GaZn2": "0.99 at 4 sites", "InGa2Zn": "1.07 at 4 sites", "In2Zn": "1.09 at 3 sites", "In2Ga": "1.09 at 6 sites", "InGa2": "1.10 at 17 sites", "InGaZn2": "1.12 at 3 sites", "InGaZn": "1.13 at 6 sites", "Ga2Zn": "1.34 at 18 sites", "In2GaZn": "1.38 at 8 sites", "Ga3": "1.40 at 8 sites", "In3Ga": "1.62 at 6 sites"}}, "O_on_which_no_minimum_was_kept": {"InGa2": 2, "InGa2Zn": 1}, "cell's_gap_eV": {"r²SCAN": 1.41, "HSE06": 2.56, "DD-PBE0": 3.64, "HISS": 3.5, "HSE06, relaxed": 2.61}, "lowest_at_charge_+1": [{"site": "O 143 (InGa2)", "its_metals_in_the_perfect_film_(and_how_many_O_each_has)": "Ga at 1.87 Å (5 O), Ga at 1.90 Å (5 O), In at 2.11 Å (6 O)", "hydrogen_is": "a hydroxyl", "hydrogen": [{"nearest_O_Å": 0.977, "next_O_Å": 1.76, "between_those_O_Å": 2.7, "nearest_O's_metals": "Ga at 1.94 Å (5 O), In at 2.13 Å (6 O)", "Bader_charge_e": 0.6}], "H's_wavenumbers_cm⁻¹": [3460, 1139, 756], "film's_change": {"furthest_move": "O by 1.29 Å", "move_over_0.5_Å": "2 O, 1 Ga and 2 Zn", "bonds_broken": "2 Ga–O and 2 Zn–O", "bonds_made": "1 In–O, 2 Ga–O and 1 Zn–O"}, "atoms_within_3.5_Å_xyz": "H 0.00 0.00 0.00; O -0.20 0.36 -0.89; O 0.26 -0.01 1.75; Ga -1.66 1.60 -0.56; In 1.62 0.24 -1.97; O 2.35 -1.03 -0.31; Ga 0.63 1.84 1.81; O -0.26 2.64 0.44; Zn 1.74 -1.25 1.73; O -2.82 0.04 0.01; Ga -1.24 -0.43 2.73; O -2.00 -1.97 -1.42; O -1.62 -2.02 1.90; Ga -2.65 -2.02 0.33; O 0.64 -1.31 -3.04; Ga -0.44 -2.55 -2.28", "formation_energy_eV": {"r²SCAN": -1.36, "HSE06": -1.12, "DD-PBE0": -0.66, "HISS": -0.65, "HSE06, relaxed": -1.08}}, {"site": "O 143 (InGa2)", "its_metals_in_the_perfect_film_(and_how_many_O_each_has)": "Ga at 1.87 Å (5 O), Ga at 1.90 Å (5 O), In at 2.11 Å (6 O)", "hydrogen_is": "a hydroxyl", "hydrogen": [{"nearest_O_Å": 0.967, "next_O_Å": 2.04, "between_those_O_Å": 2.92, "nearest_O's_metals": "Ga at 1.93 Å (5 O), In at 2.13 Å (6 O)", "Bader_charge_e": 0.58}], "H's_wavenumbers_cm⁻¹": [3679, 1100, 547], "film's_change": {"furthest_move": "O by 1.23 Å", "move_over_0.5_Å": "2 O, 1 Ga and 2 Zn", "bonds_broken": "2 Ga–O and 2 Zn–O", "bonds_made": "1 In–O, 2 Ga–O and 1 Zn–O"}, "atoms_within_3.5_Å_xyz": "H 0.00 0.00 0.00; O 0.36 0.90 -0.06; O -1.33 -1.42 -0.59; Ga -1.15 2.06 0.23; O -2.30 0.49 0.79; In 2.16 0.68 -1.18; O 1.15 -0.85 -2.23; Ga 0.11 -2.18 -1.55; Ga -2.42 0.02 -1.27; O 0.81 0.40 2.65; Ga -2.13 -1.60 1.12; O -1.79 1.75 -1.55; O 2.89 -0.62 0.45; O -1.11 -1.59 2.69; O 0.25 3.09 1.23; O 1.10 -3.18 -0.32; Zn 2.24 -0.83 2.48", "formation_energy_eV": {"r²SCAN": -1.19, "HSE06": -0.96, "DD-PBE0": -0.52, "HISS": -0.53, "HSE06, relaxed": -0.92}}], "lowest_H⁻_at_charge_−1,_from_173_starts": [{"hydrogen_is": "H on metal", "hydrogen": [{"nearest_O_Å": 2.434, "its_metals": "Zn at 1.55 Å (4 O), Ga at 2.06 Å (4 O)", "Bader_charge_e": -0.4}], "H's_wavenumbers_cm⁻¹": [1842, 652, 556], "film's_change": {"furthest_move": "O by 1.65 Å", "move_over_0.5_Å": "5 O and 1 Zn", "bonds_broken": "1 In–O, 3 Ga–O and 2 Zn–O", "bonds_made": "1 In–O, 4 Ga–O and 2 Zn–O"}, "atoms_within_3.5_Å_xyz": "H 0.00 0.00 0.00; Zn 1.36 0.46 -0.57; Ga -1.64 1.22 0.20; O -2.38 -0.37 -0.34; O -0.77 1.20 1.98; O -1.14 2.17 -1.35; O 2.18 -1.79 -0.87; O 1.57 2.56 -0.37; O 2.00 0.46 -2.53; In -2.41 -2.25 0.54; Zn 1.19 -3.20 0.07; O 3.35 0.66 0.06; O -0.77 -3.36 -0.26; Ga 0.43 2.62 2.25", "formation_energy_eV": {"r²SCAN": 0.82, "HSE06": 0.7, "DD-PBE0": 0.24, "HISS": 0.36, "HSE06, relaxed": 0.67}, "notes": ["It came from the search at a single site, whose runs are in that one's record.", "The film doesn't go back once this form is undone, but in r²SCAN stays 0.23 eV over where it began, which could hide a gain of its own."]}, {"hydrogen_is": "H on metal", "hydrogen": [{"nearest_O_Å": 2.801, "its_metals": "Zn at 1.72 Å (4 O), In at 1.88 Å (5 O)", "Bader_charge_e": -0.45}], "H's_wavenumbers_cm⁻¹": [1547, 892, 634], "film's_change": {"furthest_move": "O by 0.95 Å", "move_over_0.5_Å": "3 O", "bonds_broken": "1 In–O, 1 Ga–O and 1 Zn–O", "bonds_made": "1 Ga–O"}, "atoms_within_3.5_Å_xyz": "H 0.00 0.00 0.00; Zn 1.14 0.51 1.17; In -1.05 -1.54 -0.20; O -1.46 -1.29 2.01; O -0.09 -1.74 -2.20; O -0.11 1.72 2.25; O 2.00 2.01 0.07; O 2.79 -0.63 0.42; O 0.42 -2.80 0.80; O -2.87 -0.64 -0.65; O 2.16 0.36 -2.21; Ga 1.72 -1.38 -2.34; O -0.41 1.75 -2.88; O 1.88 -0.42 2.83; Ga 3.32 0.78 -0.66", "formation_energy_eV": {"r²SCAN": 0.91, "HSE06": 0.72, "DD-PBE0": 0.25, "HISS": 0.29, "HSE06, relaxed": 0.69}}, {"hydrogen_is": "H on metal", "hydrogen": [{"nearest_O_Å": 2.408, "its_metals": "Ga at 1.70 Å (5 O), In at 2.15 Å (5 O), In at 2.21 Å (5 O)", "Bader_charge_e": -0.51}], "H's_wavenumbers_cm⁻¹": [1445, 1009, 957], "film's_change": {"furthest_move": "O by 0.44 Å", "bonds_broken": "1 In–O", "bonds_made": "1 Ga–O"}, "atoms_within_3.5_Å_xyz": "H 0.00 0.00 0.00; Ga 0.11 -1.38 -0.98; In 1.55 -0.09 1.50; In 0.64 1.54 -1.44; O -1.19 2.02 -0.57; O -1.24 -2.17 0.10; O 1.84 -1.74 0.05; O 2.27 1.17 -0.08; O -0.10 0.62 2.53; O 1.41 -0.39 -2.19; O -1.04 -0.36 -2.44; In -1.59 1.65 1.47; O -2.84 -0.13 1.42; Ga -2.92 -1.39 0.11; Zn -0.23 -2.96 1.48", "formation_energy_eV": {"r²SCAN": 0.91, "HSE06": 0.71, "DD-PBE0": 0.26, "HISS": 0.36, "HSE06, relaxed": 0.69}}], "level_(+1/−1)_with_H⁻_alone_at_−1,_from_the_conduction_edge_eV": {"r²SCAN": 1.09, "HSE06": 0.91, "DD-PBE0": 0.45, "HISS": 0.47, "HSE06, relaxed": 0.88}, "methods_agree_on_its_sign": true, "lowest_hydroxyls_beside_two_trapped_electrons_at_charge_−1,_from_390_starts": [{"hydrogen_is": "a hydroxyl", "hydrogen": [{"nearest_O_Å": 0.967, "next_O_Å": 2.48, "between_those_O_Å": 2.55, "nearest_O's_metals": "Zn at 1.91 Å (5 O), Ga at 2.02 Å (5 O)", "Bader_charge_e": 0.54}], "trapped_electrons": {"of_the_highest_filled_level": "Ga with 3 O has 18% (and gains 0.59 e), In with 3 O has 17% (and gains 0.61 e)", "closest_of_those_metals": "Ga–In at 2.56 Å, against 3.32 in the perfect film"}, "H's_wavenumbers_cm⁻¹": [3724, 979, 611], "film's_change": {"furthest_move": "O by 2.09 Å", "move_over_0.5_Å": "7 O and 1 In", "bonds_broken": "2 In–O and 2 Ga–O", "bonds_made": "1 In–O, 4 Ga–O and 1 Zn–O"}, "atoms_within_3.5_Å_xyz": "H 0.00 0.00 0.00; O 0.22 0.33 0.88; Zn 2.08 0.66 0.57; Ga -1.19 1.73 1.26; O -2.33 0.30 0.82; O 0.58 -1.32 -2.18; O 2.46 -1.25 0.05; O -0.62 2.77 -0.22; Zn -0.50 -2.55 -1.25; In -1.91 -1.69 1.48; Ga -2.82 0.00 -0.96; O -0.33 -2.90 0.69; Ga 2.37 -0.88 -1.75; O 2.46 1.01 -1.61; O -2.40 -1.93 -0.76; Zn 1.62 -2.71 0.99; O -2.01 0.08 -2.67", "formation_energy_eV": {"r²SCAN": 0.51, "HSE06": 0.45, "DD-PBE0": 0.07, "HISS": 0.47, "HSE06, relaxed": 0.44}, "notes": ["It came from the search at a single site, whose runs are in that one's record.", "The film doesn't go back once this form is undone, but in r²SCAN stays 0.73 eV over where it began, which could hide a gain of its own."]}, {"hydrogen_is": "a hydroxyl", "hydrogen": [{"nearest_O_Å": 1.028, "next_O_Å": 1.49, "between_those_O_Å": 2.51, "nearest_O's_metals": "In at 2.19 Å (6 O), In at 2.19 Å (4 O), In at 2.22 Å (6 O)", "Bader_charge_e": 0.63}], "trapped_electrons": {"of_the_highest_filled_level": "In with 4 O has 18% (and gains 0.57 e), In with 4 O has 17% (and gains 0.57 e)", "closest_of_those_metals": "In–In at 2.82 Å, against 3.91 in the perfect film"}, "H's_wavenumbers_cm⁻¹": [2510, 1221, 1191], "film's_change": {"furthest_move": "O by 2.00 Å", "move_over_0.5_Å": "5 O, 1 Ga and 2 In", "bonds_broken": "3 In–O and 1 Ga–O", "bonds_made": "1 In–O and 2 Ga–O"}, "atoms_within_3.5_Å_xyz": "H 0.00 0.00 0.00; O -0.97 -0.17 -0.29; O 1.39 0.08 0.54; Zn 2.00 -1.07 -0.83; In -1.11 -2.14 0.69; O 0.42 -2.32 -0.99; In -1.29 0.41 -2.38; In -2.36 1.15 0.83; In 1.53 2.00 1.32; O -0.80 1.85 2.16; O 0.08 -1.69 2.51; O 0.45 1.50 -2.68; O -1.69 2.52 -0.71; Ga 2.31 -0.98 1.98; O -2.68 -0.93 1.72; In -0.31 0.25 3.47; O 1.72 0.51 3.01", "formation_energy_eV": {"r²SCAN": 0.68, "HSE06": 0.3, "DD-PBE0": -0.14, "HISS": 0.0, "HSE06, relaxed": 0.27}}, {"hydrogen_is": "a hydroxyl", "hydrogen": [{"nearest_O_Å": 0.982, "next_O_Å": 1.89, "between_those_O_Å": 2.85, "nearest_O's_metals": "Zn at 2.04 Å (4 O), Ga at 2.09 Å (5 O), In at 2.28 Å (6 O)", "Bader_charge_e": 0.61}], "trapped_electrons": {"of_the_highest_filled_level": "In with 3 O has 30% (and gains 0.85 e), Ga with 4 O has 5% (and gains 0.13 e)", "closest_of_those_metals": "In–Ga at 2.87 Å, against 4.82 in the perfect film"}, "H's_wavenumbers_cm⁻¹": [3393, 970, 869], "film's_change": {"furthest_move": "In by 2.61 Å", "move_over_0.5_Å": "1 In and 1 Ga", "bonds_broken": "3 In–O and 1 Ga–O"}, "atoms_within_3.5_Å_xyz": "H 0.00 0.00 0.00; O 0.05 -0.06 -0.98; O -0.36 0.53 1.78; Zn 0.25 1.81 -1.75; Ga 1.81 -0.62 -1.94; Ga -2.16 0.38 1.70; In -1.35 -1.51 -2.06; O 2.62 -1.16 -0.38; Ga 0.62 -0.72 2.78; O -0.76 -2.90 -0.66; O -0.52 3.12 -0.59; O -2.38 -1.47 1.66; O 2.13 0.35 2.44; O 2.05 1.24 -2.23; Zn -1.00 -2.83 1.31; O -2.89 -0.15 -1.61; In 3.18 0.76 0.58; O 0.66 -2.45 2.24; O 0.51 -1.24 -3.21", "formation_energy_eV": {"r²SCAN": 0.78, "HSE06": 0.56, "DD-PBE0": 0.18, "HISS": 0.44, "HSE06, relaxed": 0.51}, "notes": ["Here, in r²SCAN, the highest filled level lies over the conduction edge or within 0.3 eV of it, so in a larger cell the band may take its electrons.", "The film doesn't go back once this form is undone, but in r²SCAN stays 0.83 eV over where it began, which could hide a gain of its own."]}, {"hydrogen_is": "a hydroxyl", "hydrogen": [{"nearest_O_Å": 0.972, "next_O_Å": 1.95, "between_those_O_Å": 2.88, "nearest_O's_metals": "Ga at 1.97 Å (3 O), Zn at 2.00 Å (4 O)", "Bader_charge_e": 0.6}], "trapped_electrons": {"of_the_highest_filled_level": "Ga with 3 O has 19% (and gains 0.62 e), Ga with 3 O has 17% (and gains 0.59 e)", "closest_of_those_metals": "Ga–Ga at 2.51 Å, against 3.19 in the perfect film"}, "H's_wavenumbers_cm⁻¹": [3590, 921, 652], "film's_change": {"furthest_move": "O by 2.41 Å", "move_over_0.5_Å": "1 O, 3 Ga, 1 Zn and 1 In", "bonds_broken": "1 In–O, 4 Ga–O and 1 Zn–O", "bonds_made": "1 In–O and 1 Zn–O"}, "atoms_within_3.5_Å_xyz": "H 0.00 0.00 0.00; O -0.64 0.51 -0.53; O 0.76 -0.86 1.59; Ga -1.93 1.38 0.68; Zn -0.03 1.37 -2.22; O 2.30 -1.11 -0.78; Zn -0.23 -1.81 -2.19; Ga 2.55 -0.75 1.04; O -0.28 -2.83 -0.44; Ga 0.03 -2.55 1.36; O -1.38 1.03 2.43; Ga 0.14 0.21 3.06; O 0.41 -0.29 -3.15; O -3.17 -0.13 0.32; O 3.02 0.99 0.66; Zn 3.01 0.66 -1.38; Zn 1.85 2.42 1.49", "formation_energy_eV": {"r²SCAN": 0.83, "HSE06": 0.58, "DD-PBE0": 0.14, "HISS": 0.22, "HSE06, relaxed": 0.54}}], "that_level_with_the_lower_of_H⁻_and_a_hydroxyl_beside_two_trapped_electrons_eV": {"r²SCAN": 0.93, "HSE06": 0.71, "DD-PBE0": 0.26, "HISS": 0.33, "HSE06, relaxed": 0.67}, "methods_agree_on_that_one's_sign": true, "notes": ["The defect was undone at 37 minima of charge +1, and the film gained under 0.05 eV at each."], "run_times": ["rough r²SCAN relaxations of a search, in our DFT code, 33 runs (172 atoms): 167 to 534 s each on 8 vCPUs (AMD EPYC, Intel Xeon).", "rough r²SCAN relaxations of a search, in our DFT code, 10 runs (172 atoms): 32 to 59 s each on one H100.", "rough r²SCAN relaxations of a search, in our DFT code, 37 runs (171 to 172 atoms): 12 to 74 s each on one H200.", "r²SCAN single points at the search's sites, with the search for lower states, in our DFT code, 4 runs (172 atoms): 88 to 112 s each on one H200.", "r²SCAN relaxation and single point, in our DFT code, 5 runs (171 to 172 atoms): 13 to 17 s each on one H200.", "single points in HSE06, DD-PBE0, HISS, with the search for lower states, in our DFT code, 5 runs (172 atoms): 45 to 55 s each on one H100.", "HSE06 relaxation and single point, in our DFT code, 5 runs (171 to 172 atoms): 20 to 35 s each on one H200.", "single points in HSE06, DD-PBE0, HISS, with the search for lower states, in our DFT code, 8 runs (171 to 172 atoms): 38 to 73 s each on one H200.", "single points in r²SCAN, HSE06, DD-PBE0, HISS, with the search for lower states, in our DFT code (171 atoms): 143 s on one H200.", "single points in HSE06, with the search for lower states, in our DFT code (171 atoms): 35 s on one H200.", "the whole cell's rough r²SCAN force constants, by finite differences, in our DFT code, 7 runs (172 atoms): 131 to 224 s each on one H200.", "r²SCAN saddle search and single point, in our DFT code, 5 runs (172 atoms): 17 to 18 s each on one H200.", "HSE06 saddle search and single point, in our DFT code, 5 runs (172 atoms): 30 to 64 s each on one H200.", "the molecule H₂ in each method, in our DFT code (2 atoms): 43 s on one H200.", "r²SCAN force constants by finite differences, in our DFT code, 4 runs (172 atoms): 12 to 18 s each on one H200.", "rough r²SCAN relaxations of a search, in our DFT code, 103 runs (171 to 172 atoms): 190 to 2,806 s each on 4 vCPUs (AMD EPYC, Intel Xeon).", "r²SCAN relaxation and single point, in our DFT code, 4 runs (171 to 172 atoms): 198 to 694 s each on 8 vCPUs (AMD EPYC, Intel Xeon).", "HSE06 relaxation and single point, in our DFT code, 3 runs (172 atoms): 29 to 34 s each on one H100.", "r²SCAN force constants by finite differences, in our DFT code, 3 runs (172 atoms): 319 to 916 s each on 8 vCPUs (AMD EPYC, Intel Xeon)."]}